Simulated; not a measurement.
{"formula": "ReAlSi", "space_group": "P4/nmm", "property": "Bader charges", "method": {"name": "r²SCAN, with Bader's analysis of the density", "program": "our DFT code", "known_error": "In our tests on over 100 crystals, our DFT code's and VASP's mean charges of an element differed by 0.01 e in the median, and by about 0.3 e at most, in perchlorates, where our DFT code's match a calculation with all the electrons."}, "notes": ["A Bader charge is not an oxidation state: in a salt it's usually smaller, and in an alloy it also counts how the atoms share the space.", "Our own script averages the atoms' charges, and gives any maximum of the density on a bond between two like atoms of a non-metal or metalloid to those atoms.", "The values leave out spin–orbit coupling.", "The remaining notes are on the crystal's structure and ground state.", "In an intermetallic compound, boride, carbide or silicide of a transition metal, the gap in r²SCAN can be too wide as well as too narrow."], "structure": {"origin_choice": 2, "cell": {"a": 3.174, "c": 8.043}, "sites": [["Re", "2c", 0.25, 0.25, 0.2314], ["Al", "2c", 0.25, 0.25, 0.5896], ["Si", "2c", 0.25, 0.25, 0.9152]], "relaxed_in": "r²SCAN", "starting_structure": "a calculated one from the Open Quantum Materials Database"}, "values": {"mean_charges_e": {"Re": -2.06, "Al": 1.69, "Si": 0.36}, "mean_basin_volumes_Å3": {"Re": 22.7, "Al": 6.8, "Si": 11.0}}, "ground_state": {"method": "r²SCAN", "program": "our DFT code", "energy_above_hull_meV_per_atom": 0, "magnetic_order": "none"}, "run_times": {"this_property": ["Our DFT code, r²SCAN single point with Bader charges (6 atoms, 432 k-points): 31 s on 4 vCPUs (Intel Xeon)."]}}